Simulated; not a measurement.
{"formula": "Rb2TeOF4", "space_group": "Cmcm", "property": "electric field gradients and quadrupole couplings", "method": {"name": "r²SCAN", "program": "dft", "known_error": "In our tests on 74 crystals, 83 quadrupole couplings of various elements lay typically 10% from the measured ones, and within 25% four times in five, though small ones can be far off."}, "notes": ["The gradients are for atoms at rest. Vzz is the tensor's principal value of largest size. A coupling is the size of eQVzz/h, for the isotope's tabulated quadrupole moment Q (Stone, IAEA, INDC(NDS)-0833, 2021). A site's number counts its element's sites in the structure's order.", "Spin–orbit coupling is left out, which can move the gradients at and beside Te. In our tests it moved some heavy elements' by next to nothing, and Bi's in Bi₂Se₃ by over half.", "The remaining notes are on the crystal's structure and ground state.", "The gap of a halide in r²SCAN is typically 25 to 35% too narrow, by our tests."], "structure": {"cell": {"a": 6.435, "b": 13.847, "c": 6.902}, "sites": [["Rb", "4c", 0, 0.0578, 0.25], ["Rb", "4c", 0, 0.7428, 0.25], ["Te", "4c", 0, 0.3932, 0.25], ["O", "4c", 0, 0.2636, 0.25], ["F", "16h", 0.2335, 0.3896, 0.042]], "relaxed_in": "r²SCAN", "starting_structure": "a calculated one, made by putting other elements into a structure from the Materials Project or the Crystallography Open Database and relaxing it with the learned potential PET-OMat"}, "values": {"sites": {"Rb1": {"Vzz_1e21_V_per_m2": -1.64, "asymmetry": 0.0, "Vzz_axis": "along c", "isotope": "87Rb", "quadrupole_coupling_size_MHz": 5.31, "highest_NQR_line_MHz": 2.65}, "Rb2": {"Vzz_1e21_V_per_m2": 2.62, "asymmetry": 0.46, "Vzz_axis": "along b", "isotope": "87Rb", "quadrupole_coupling_size_MHz": 8.46, "highest_NQR_line_MHz": 4.38}, "Te": {"Vzz_1e21_V_per_m2": -83.1, "asymmetry": 0.01}, "O": {"Vzz_1e21_V_per_m2": 12.7, "asymmetry": 0.06, "isotope": "17O", "quadrupole_coupling_size_MHz": 7.85, "highest_NQR_line_MHz": 2.35}, "F": {"Vzz_1e21_V_per_m2": 8.93, "asymmetry": 0.33}}}, "ground_state": {"method": "r²SCAN", "program": "dft", "energy_above_hull_meV_per_atom": 0, "magnetic_order": "none"}, "run_times": {"this_property": ["r²SCAN single point with electric field gradients (16 atoms, 144 k-points): 32 s on 4 vCPUs (Intel Xeon)."]}}